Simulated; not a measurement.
{"formula": "EuICl", "space_group": "Pnma", "property": "orbital make-up of the electronic states", "method": {"name": "r²SCAN+rVV10, with Löwdin's projections of the states", "program": "our DFT code", "known_error": "In our tests on 61 crystals, our DFT code and VASP agreed within 0.05 eV on a centre and 1 point on a share nine times in ten, but another choice of orbitals often changes a share by 10 to 60% of itself, and typically moves a centre by 0.1 eV, or by 0.3 for an early metal's d and 0.7 for a metal's p."}, "notes": ["Our DFT code projects the states on free atoms' orbitals, made orthogonal by Löwdin's method, and our own script averages over energy, so counts and shares are approximate.", "A shell's centre is the mean energy of the middle 80% of its filled states, over all its element's atoms, and its marks are the means around their 10% and 90% points. Its count includes its share of the bonds, so a formally empty shell has one too.", "Energies are from the valence-band top, and states are counted down to −12 eV, or −17 for Eu 5d, I 5p and Cl 3p. A shell may have gaps between its marks, so its centre is a mean and needn't be a level. Weight in a distant band can pull a mark far out, and the centre too.", "The shares of the highest filled and the lowest empty state are means over any states that are degenerate with them. Those within 0.3 eV can differ, since a flatter band nearby can outweigh that state.", "The rest of the states lies in shells that aren't named, such as most elements' outer s, or in no orbital, as between the atoms. Most metals' empty p shells aren't projected on, so their neighbours' counts and shares take in part of that weight.", "The d shell of Eu is wide enough to take in part of the neighbours' states, so its weight in the filled states can be too high.", "These states are calculated without spin–orbit coupling, which would split Eu 4f and I 5p.", "The remaining notes are on the crystal's structure and ground state.", "r²SCAN can make the volume of a compound of divalent Eu 5% too small.", "r²SCAN puts europium's filled 4f states too high, so the real gap may be much wider than r²SCAN's.", "With spin–orbit coupling a gap in r²SCAN+rVV10 is usually too narrow, so it needn't be nearer the real one than the gap without.", "r²SCAN+rVV10 can choose the wrong magnetic order, or give one to a crystal that really has none."], "structure": {"cell": {"a": 8.128, "b": 4.646, "c": 9.375}, "sites": [["Eu", "4c", 0.2165, 0.25, 0.1227], ["I", "4c", 0.4741, 0.25, 0.8312], ["Cl", "4c", 0.3566, 0.25, 0.4359]], "relaxed_in": "r²SCAN+rVV10", "starting_structure": "a calculated one from the Materials Project"}, "values": {"filled_shells": {"Eu 5d": {"electrons_per_atom": 1.1, "centre_eV": null, "lower_mark_eV": null, "upper_mark_eV": -3.3}, "Eu 4f": {"electrons_per_atom": 7.0, "centre_eV": -0.08, "lower_mark_eV": -0.1, "upper_mark_eV": 0.0}, "I 5p": {"electrons_per_atom": 5.3, "centre_eV": -3.9, "lower_mark_eV": -5.6, "upper_mark_eV": -3.0}, "Cl 3p": {"electrons_per_atom": 5.4, "centre_eV": -5.15, "lower_mark_eV": -6.0, "upper_mark_eV": -3.7}}, "shares_within_0.3_eV_of_the_valence_band_top_percent": {"Eu 4f": 99}, "shares_within_0.3_eV_of_the_conduction_band_bottom_percent": {"Eu 5d": 73, "Eu 4f": 4, "I 5p": 1, "Cl 3p": 1, "the rest": 21}, "shares_of_the_highest_filled_state_percent": {"Eu 4f": 97, "I 5p": 1, "Cl 3p": 1, "Eu 5d": 1}, "shares_of_the_lowest_empty_state_percent": {"Eu 5d": 71, "Eu 4f": 6, "I 5p": 1, "the rest": 22}, "other_spins_edge_below_the_valence_band_top_eV": 2.64, "other_spins_edge_above_the_conduction_band_bottom_eV": 0.41, "top_and_bottom_have_opposite_spins": false}, "ground_state": {"method": "r²SCAN+rVV10", "program": "our DFT code", "energy_above_hull_meV_per_atom": 0, "magnetic_order": "ferromagnetic"}, "notes_on_the_results": {"notes": ["Part of Eu 5d lies far down, among the s bands, which pull its lower mark down to −14.4 eV, and can pull its centre too, which comes out at −5.86 eV, so neither is given as a value."]}, "run_times": {"this_property": ["Our DFT code, r²SCAN+rVV10 single point with density of states (12 atoms, 54 k-points, 504-point k-mesh for the density of states, spin-polarised): 1.8 min on 16 vCPUs (Intel Xeon)."]}}